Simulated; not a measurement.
{"reaction": "[TiO(H₂O)₅]²⁺ + HF ⇌ [TiF(OH)(H₂O)₄]²⁺ + H₂O", "what": "Exchange of hydroxide, oxide or water for HF, to give Ti(IV) with 1 × fluoride, at a net charge of +2", "ligand": {"name": "fluoride", "as_a_neutral_molecule": "HF", "SMILES_without_its_movable_protons,_and_with_its_donors_numbered": "[F-:1]"}, "about": "An equilibrium in water at 25 °C and infinite dilution, of the sort that decides what wet etches, cleans and polishes dissolve and keep in solution. A complex here has one central atom, and is given in its lowest form found, with whatever number of bound waters that has. Ions and ligands are crossed to fill series, so many of these species would really precipitate, polymerise or react further, or form too slowly to be seen, and none of that is considered.", "series": ["Exchange of hydroxide, oxide or water for HF, to give M(IV) with 1 × fluoride, at a net charge of +2", "Exchange of hydroxide, oxide or water for L, with a charge of 0, to give Ti(IV) with 1 × L, at a net charge of +2", "Exchange of hydroxide, oxide or water for HF, to give Ti(IV) with n × fluoride, at a net charge of +2", "Exchange of hydroxide, oxide or water for HF, to give Ti(IV) with 1 × fluoride, at a net charge of q"], "method": {"solvent": "There are two models of the water, both inside a continuum. The fuller one gives each solute 12 explicit outer waters, beyond any that are bound to its centre. The other has no outer waters. The continuum has no hydrogen bonds, and hydrates small or highly charged ions too weakly, so without outer waters a reaction that neutralises charge is often too favourable by many powers of ten.", "structures": "The learned potential OrbMol-v2, with a cheap continuum and corrections from DFT, searched the number of bound waters, the donors, the protons' places, the shape and the conformation. The lowest forms were then relaxed in B3LYP-D4 by PySCF, in C-PCM water with SMD's radii, with def2-SVP on H to F, def2-TZVP on heavier atoms (less the main groups' f functions), and diffuse functions on N, chalcogens and halogens. They were ranked by their free energy in ωB97M-V, the main method, less 8 kJ/mol for each bound water, which is our estimate of its gain from outer waters. The lowest was given outer waters, as were any close second and any likely form with one or two more bound waters, which may last only among outer ones. The lowest of those was then taken, by that method and the potential's vibrations, or by DFT's own where those were in doubt. It's used in every method. The model with no outer waters uses the form from which that cluster was begun, which needn't be its own lowest. Except under its clusters, a species is described below as it is with no outer waters.", "outer_waters": "The learned potential searched about 250 arrangements of the outer waters on that form, and B3LYP-D4 relaxed the whole of the likeliest cluster in which the solute keeps its protons and ligands. Its vibrations are from one-sided differences of DFT's forces, less the potential's estimate of their anharmonic error. A solute X has the chemical potential of X(H₂O)₁₂, less that of (H₂O)₁₂ at a twelfth of the liquid's concentration. One minimum so stands for the liquid's many arrangements. Bound waters may come off as it relaxes, which leaves more than 12 outer ones, and those further ones are subtracted at water's own chemical potential. The solute's conformation isn't searched again among the waters, so it may keep an inner hydrogen bond that they would really open. A free ligand, or an ion with only water's ligands, usually has the mean of two or three independent searches. Any CCSD(T) value with outer waters is ωB97M-V's, plus what CCSD(T) changes in the reaction without them, in which each proton is for this counted as H₃O⁺ less H₂O. There is none if a species has another form among the waters.", "free_energies": "All methods share the terms for nuclear motion: a rigid rotor with B3LYP-D4's unscaled harmonic vibrations, from differences of its forces, with Grimme's free-rotor entropy for modes under about 100 cm⁻¹. Small imaginary wavenumbers, which waters' nearly free turns often give, count as real. The terms include the spin's multiplicity and the symmetry number, which for a complex and its clusters is that of its donors on the nearest ideal polyhedron, halved if it's chiral and its ligand isn't. A linear complex has the whole molecule's, if that is larger. Other forms, conformers and orbital degeneracy aren't counted. Solutes are at 1 mol/L, and water is the pure liquid.", "stand_ins": "So it searched again, with a closed-shell element standing in for the centre, for the outer waters of [TiO(H₂O)₅]²⁺, and for the outer waters of [TiF(OH)(H₂O)₄]²⁺. DFT relaxed both results with the real element, and the second was taken if it was clearly lower or a new form.", "energies": "Final energies are single points by PySCF, in the def2-TZVPD basis with density fitting, in SMD's continuum of water at 25 °C, with SMD18's radii for Br and I and at least 2 Å for each metal. Elements past Kr have def2's scalar-relativistic core potentials, and there is no other relativity, no spin–orbit coupling and no counterpoise correction. The second continuum is C-PCM, with 1.2 times the van der Waals radii (1.32 Å for H, and at least 2.4 Å for metals) and no surface tensions. The values in a vacuum are on the same structures. There most ions with two or more negative charges don't bind their last electrons, which only the basis holds in. CCSD(T) is a composite estimate of its basis limit in a vacuum, with ωB97M-V's solvation energy added: Hartree–Fock in quadruple zeta, MP2's correlation extrapolated from triple and quadruple zeta (both by PySCF), and Psi4's DLPNO-CCSD(T) less its local MP2 in triple zeta, with its normal cut-offs, but for a tight one on pairs and looser ones on triples. The bases are jun-cc-pV(n+d)Z for H, B to F and Al to Cl, cc-pwCVnZ for the d block, and aug-cc-pwCVnZ less its highest diffuse shell for the heavier p block, with core potentials from Cu on. The d block's outer cores and the heavier p block's d shells are correlated, and other cores are frozen. On 14 small reactions of ours, the local approximation was 0.014 eV (0.6% of their mean size) from canonical CCSD(T) on average, and at most 0.04 eV (3%), and bound every complex a little too weakly. The local approximation can err more for a metal's oxo ions than for other species. On seven such reactions it was within 0.04 eV of canonical CCSD(T) for four, and off by 1.0, 2.2 and 2.3 powers of ten for the rest, the last being for HMnO₄'s pKa with no outer waters, which it puts at −2.0 against the canonical −4.3 (about 50% off).", "water": "With outer waters, a water molecule's chemical potential is the step from (H₂O)₁₂ to (H₂O)₁₃, by the means of about 16 searches of each. Without them, it's that of one molecule in the continuum, at 55.34 mol/L.", "properties": "Charges, spins and Wiberg's bond orders are of ωB97M-V's orbitals in SMD, in intrinsic atomic orbitals that are built on the free atoms' Hartree–Fock orbitals. The frontier levels are that calculation's too, where the lowest empty one is often a diffuse state, and the dipole is about the centre of mass.", "tests": "Of 464 species that were searched again with twice the starts, 13 came out over 14 kJ/mol lower with outer waters, which is 2.5 powers of ten in a constant, and 13 as much higher. The largest fall was 25 kJ/mol. Of 925 searches of outer waters on ions that had several, 1 ended over 25 kJ/mol above their middle one, or the lower of two. Such a stray is left out, but wouldn't be noticed in a complex with a ligand, which nearly always has only one. In 189 reactions with no outer waters, ωB97M-V/def2-QZVPPD was 2.9 kJ/mol from the main method on average (4.2% of their free energies' mean size). In 189 reactions with no outer waters, ωB97M-V by Psi4 was 0.9 kJ/mol from the main method on average (1.3% of their free energies' mean size).", "runs": "The runs below include those on rival forms, whose warnings needn't apply to the forms that are used."}, "doubts": ["Some of these results are doubtful; see the notes after them."], "results": [{"model": "with 12 outer waters", "equation": "[TiO(H₂O)₅]²⁺ + HF ⇌ [TiF(OH)(H₂O)₄]²⁺ + H₂O", "known_error": "We found too few measured constants of this sort to check it. As a rough guide, this is the check of our binding constants. Against 553 binding constants that were measured, or follow from measured constants, ωB97M-V's values with 12 outer waters were 2.5 powers of ten off on average (50% of their mean size), with a mean error of +1.8.", "scatter": "Independent searches of one solute's outer waters scatter by about 6 kJ/mol, which here is a standard deviation of about 1.4 in the value.", "log₁₀ K of exchange": {"ωB97M-V": 6.0, "PBE0-D3(BJ)": 5.8, "r²SCAN-D4": 6.7}}, {"model": "with no outer waters", "equation": "[TiO(H₂O)₅]²⁺ + HF ⇌ [TiF(OH)(H₂O)₄]²⁺ + H₂O", "known_error": "We found too few measured constants of this sort to check it. As a rough guide, this is the check of our binding constants. Against 553 binding constants that were measured, or follow from measured constants, ωB97M-V's values with no outer waters were 9.3 powers of ten off on average (185% of their mean size), with a mean error of +9.3.", "log₁₀ K of exchange": {"ωB97M-V": 3.7, "PBE0-D3(BJ)": 4.3, "r²SCAN-D4": 6.2, "LC-ωPBE-D3(BJ)": 3.3}, "in_another_continuum": {"ωB97M-V in C-PCM": 3.5}}], "free_energy's_parts_kJ_per_mol": {"ωB97M-V energy in a vacuum": 6.1, "ωB97M-V SMD solvation": -32.4, "B3LYP-D4 nuclear motion, with spin and symmetry": 5.2, "total with no outer waters": -21.1, "ωB97M-V change to the model with outer waters": -13.4, "total with 12 outer waters": -34.5}, "species": [{"species": "[TiO(H₂O)₅]²⁺", "spin": "singlet", "coordination_number": 6, "shape": "octahedral", "opposite_each_other": ["H₂O and H₂O", "H₂O and H₂O", "H₂O and O"], "bonds_to_the_centre": [{"donor": "O", "B3LYP-D4_lengths_Å": [1.616], "ωB97M-V_bond_orders": [2.12]}, {"donor": "H₂O", "B3LYP-D4_lengths_Å": [2.069, 2.074, 2.078, 2.078, 2.309], "ωB97M-V_bond_orders": [0.4, 0.4, 0.39, 0.39, 0.18]}], "ωB97M-V_charges_e": {"Ti": 1.46, "H₂O, on average": 0.22, "O": -0.54}, "most_positive_proton": {"on": "O", "ωB97M-V_charge_e": 0.457, "B3LYP-D4_bond_length_Å": 0.972}, "ωB97M-V_levels_eV": {"highest filled": -12.238, "lowest empty": -0.121}, "ωB97M-V_dipole_D": 10.23, "ωB97M-V_SMD_solvation_energy_kJ_per_mol": -983.9, "CCSD_T1_diagnostic": 0.0226, "B3LYP-D4_zero_point_energy_kJ_per_mol": 331.2, "symmetry_number": 4, "searched": {"relaxations by the learned potential": 264, "constitutions ranked by DFT": 16, "forms that DFT began to relax": 6}, "other_forms": [{"form": "[Ti(OH)₂(H₂O)₄]²⁺", "spin": "singlet", "shape": "octahedral", "donors": {"H₂O": 4, "OH": 2}, "free_energy_above_it_with_no_outer_waters_kJ_per_mol": {"ωB97M-V": 10.5, "PBE0-D3(BJ)": 5.5, "r²SCAN-D4": -2.2, "LC-ωPBE-D3(BJ)": 15.5}}, {"form": "[TiO(H₂O)₆]²⁺", "spin": "singlet", "shape": "pentagonal bipyramidal", "donors": {"O": 1, "H₂O": 6}, "free_energy_above_it_with_no_outer_waters_kJ_per_mol": {"ωB97M-V": 32.3, "PBE0-D3(BJ)": 35.7, "r²SCAN-D4": 27.1, "LC-ωPBE-D3(BJ)": 39.4}}], "forms_compared_with_outer_waters": {"about": "Each is from its own search, and as DFT left it. Their free energies are by ωB97M-V and the learned potential's vibrations, and are unsure by about 10 kJ/mol. ", "forms": [{"form": "[TiO(H₂O)₅]²⁺", "spin": "singlet", "shape": "octahedral", "donors": {"H₂O": 5, "O": 1}, "free_energy_kJ_per_mol": 0}, {"form": "[Ti(OH)₂(H₂O)₄]²⁺", "spin": "singlet", "shape": "octahedral", "donors": {"H₂O": 4, "OH": 2}, "free_energy_kJ_per_mol": 2}, {"form": "[TiO(H₂O)₆]²⁺", "spin": "singlet", "shape": "pentagonal bipyramidal", "donors": {"H₂O": 6, "O": 1}, "free_energy_kJ_per_mol": 41}]}, "its_clusters_with_outer_waters": [{"hydrogen_bonds_given_to_the_outer_waters": 9, "hydrogen_bonds_taken_from_them": 2, "ωB97M-V_charge_on_them_e": 0.73, "B3LYP-D4_bonds_to_the_centre_Å": {"O": [1.625], "H₂O": [2.032, 2.038, 2.077, 2.08, 2.508]}, "ωB97M-V_chemical_potential_less_that_with_no_outer_waters_kJ_per_mol": -43.9}, {"hydrogen_bonds_given_to_the_outer_waters": 10, "hydrogen_bonds_taken_from_them": 2, "ωB97M-V_charge_on_them_e": 0.79, "B3LYP-D4_bonds_to_the_centre_Å": {"O": [1.629], "H₂O": [2.034, 2.04, 2.065, 2.065, 2.54]}, "ωB97M-V_chemical_potential_less_that_with_no_outer_waters_kJ_per_mol": -38.7}]}, {"species": "HF", "spin": "singlet", "most_positive_proton": {"on": "F", "ωB97M-V_charge_e": 0.511, "B3LYP-D4_bond_length_Å": 0.936}, "ωB97M-V_most_negative_donor's_charge_e": -0.51, "ωB97M-V_levels_eV": {"highest filled": -14.327, "lowest empty": 2.126}, "ωB97M-V_dipole_D": 2.17, "ωB97M-V_SMD_solvation_energy_kJ_per_mol": -17.9, "CCSD_T1_diagnostic": 0.01, "B3LYP-D4_zero_point_energy_kJ_per_mol": 23.4, "symmetry_number": 1, "searched": {"relaxations by the learned potential": 88, "constitutions ranked by DFT": 1, "forms that DFT began to relax": 1}, "its_clusters_with_outer_waters": [{"hydrogen_bonds_given_to_the_outer_waters": 1, "hydrogen_bonds_taken_from_them": 2, "ωB97M-V_charge_on_them_e": 0.17, "ωB97M-V_chemical_potential_less_that_with_no_outer_waters_kJ_per_mol": -12.1}, {"hydrogen_bonds_given_to_the_outer_waters": 1, "hydrogen_bonds_taken_from_them": 1, "ωB97M-V_charge_on_them_e": 0.16, "ωB97M-V_chemical_potential_less_that_with_no_outer_waters_kJ_per_mol": -9.1}, {"hydrogen_bonds_given_to_the_outer_waters": 1, "hydrogen_bonds_taken_from_them": 2, "ωB97M-V_charge_on_them_e": 0.17, "ωB97M-V_chemical_potential_less_that_with_no_outer_waters_kJ_per_mol": -8.6}]}, {"species": "[TiF(OH)(H₂O)₄]²⁺", "spin": "singlet", "coordination_number": 6, "shape": "octahedral", "opposite_each_other": ["F and H₂O", "H₂O and H₂O", "H₂O and OH"], "bonds_to_the_centre": [{"donor": "F", "B3LYP-D4_lengths_Å": [1.78], "ωB97M-V_bond_orders": [0.89]}, {"donor": "OH", "B3LYP-D4_lengths_Å": [1.745], "ωB97M-V_bond_orders": [1.31]}, {"donor": "H₂O", "B3LYP-D4_lengths_Å": [2.038, 2.038, 2.104, 2.126], "ωB97M-V_bond_orders": [0.45, 0.45, 0.34, 0.34]}], "ωB97M-V_charges_e": {"Ti": 1.6, "F": -0.44, "H₂O, on average": 0.25, "OH": -0.15}, "most_positive_proton": {"on": "O", "ωB97M-V_charge_e": 0.463, "B3LYP-D4_bond_length_Å": 0.974}, "ωB97M-V_levels_eV": {"highest filled": -12.784, "lowest empty": -1.007}, "ωB97M-V_dipole_D": 13.27, "ωB97M-V_SMD_solvation_energy_kJ_per_mol": -1003.4, "CCSD_T1_diagnostic": 0.0234, "B3LYP-D4_zero_point_energy_kJ_per_mol": 298.7, "symmetry_number": 1, "searched": {"relaxations by the learned potential": 264, "constitutions ranked by DFT": 13, "forms that DFT began to relax": 6}, "other_forms": [{"form": "[TiF(OH)(H₂O)₅]²⁺", "spin": "singlet", "shape": "pentagonal bipyramidal", "donors": {"F": 1, "H₂O": 5, "OH": 1}, "free_energy_above_it_with_no_outer_waters_kJ_per_mol": {"ωB97M-V": 31.4, "PBE0-D3(BJ)": 35.1, "r²SCAN-D4": 24.5, "LC-ωPBE-D3(BJ)": 39.7}}], "B3LYP-D4_harmonic_wavenumbers_cm⁻¹": "67i 39i 115 125 143 181 189 195 206 209 223 228 248 262 274 315 320 345 372 379 406 458 469 591 650 669 679 682 799 1565 1573 1577 1590 3703 3705 3722 3731 3750 3784 3785 3796 3818", "B3LYP-D4_atoms_Å": "Ti 0.000 0.000 0.000; F -1.608 -0.372 -0.667; O -0.406 -0.713 1.866; O 0.460 -1.991 -0.501; O 0.828 0.496 -1.795; O -0.168 1.666 0.489; O 2.020 -0.079 0.657; H 1.251 1.362 -1.937; H 2.731 -0.189 0.001; H -0.137 -2.591 -0.978; H 2.252 -0.634 1.421; H -0.303 -0.153 2.656; H 0.343 2.395 0.884; H -0.215 -1.635 2.116; H 1.330 -2.419 -0.425; H 1.281 -0.162 -2.353", "forms_compared_with_outer_waters": {"about": "Each is from its own search, and as DFT left it. Their free energies are by ωB97M-V and the learned potential's vibrations, and are unsure by about 10 kJ/mol. ", "forms": [{"form": "[TiF(OH)(H₂O)₄]²⁺", "spin": "singlet", "shape": "octahedral", "donors": {"F": 1, "H₂O": 4, "OH": 1}, "free_energy_kJ_per_mol": 0}, {"form": "[TiF(OH)(H₂O)₅]²⁺", "spin": "singlet", "shape": "pentagonal bipyramidal", "donors": {"F": 1, "H₂O": 5, "OH": 1}, "free_energy_kJ_per_mol": 26}]}, "its_clusters_with_outer_waters": [{"hydrogen_bonds_given_to_the_outer_waters": 9, "hydrogen_bonds_taken_from_them": 1, "ωB97M-V_charge_on_them_e": 0.84, "B3LYP-D4_bonds_to_the_centre_Å": {"F": [1.814], "OH": [1.746], "H₂O": [1.991, 2.038, 2.082, 2.224]}, "ωB97M-V_chemical_potential_less_that_with_no_outer_waters_kJ_per_mol": -73.7}], "the_first_cluster's_B3LYP-D4_atoms_Å": "Ti 0.000 0.000 0.000; F -1.186 -0.389 -1.315; O -0.829 -1.230 1.329; O 1.049 -1.806 -0.765; O 1.267 0.982 -1.259; O -0.658 1.495 0.615; O 1.570 0.047 1.368; H 1.745 1.794 -0.917; H 2.482 0.397 1.178; H 1.629 -1.587 -1.538; H 1.663 -0.672 2.051; H -0.965 -0.891 2.269; H -0.210 2.294 1.069; H -0.658 -2.233 1.372; H 1.666 -2.260 -0.129; H 1.929 0.438 -1.785; O 4.652 -1.329 -0.471; H 4.122 -2.001 0.024; H 5.547 -1.693 -0.550; O 2.869 -2.973 0.833; H 2.610 -2.718 1.753; H 2.944 -3.939 0.823; O 0.614 3.513 1.583; H 0.910 3.388 2.499; H 1.427 3.424 1.028; O 3.441 -0.818 -5.114; H 3.723 -1.695 -5.420; H 4.164 -0.226 -5.374; O -1.155 -0.285 3.748; H -0.304 0.053 4.072; H -1.414 -0.960 4.396; O 4.061 0.922 0.901; H 4.418 0.144 0.399; H 4.600 0.999 1.703; O 2.645 2.960 -0.173; H 3.109 3.610 -0.723; H 3.333 2.354 0.198; O 3.589 -1.182 5.170; H 4.501 -1.487 5.040; H 3.665 -0.218 5.258; O -0.616 -3.987 -1.263; H -0.017 -3.207 -1.271; H -0.128 -4.689 -1.720; O -0.472 -3.793 1.451; H 0.450 -3.968 1.697; H -0.532 -4.037 0.493; O 1.946 -1.908 3.142; H 2.538 -1.651 3.896; H 1.141 -2.278 3.536; O 2.846 -0.725 -2.451; H 3.640 -0.932 -1.906; H 3.100 -0.770 -3.406"}], "notes_on_the_results": {"doubts": ["[TiF(OH)(H₂O)₄]²⁺: In a cluster with outer waters: It has an imaginary wavenumber of 110i cm⁻¹, which was counted as real, so it may not be a minimum."]}, "run_times": ["a search by a learned potential (OrbMol-v2, with a cheap continuum), with single points by B3LYP-D4 in C-PCM water in PySCF, 4 runs (2 to 22 atoms): 18 to 210 s each on 8 vCPUs (AMD EPYC, Intel Xeon).", "relaxation of the likeliest forms by B3LYP-D4 in C-PCM water, in PySCF, 3 runs (17 to 20 atoms): 244 to 369 s each on 8 vCPUs (AMD EPYC).", "a search by a learned potential (OrbMol-v2, with a cheap continuum), with single points and forces by B3LYP-D4 in C-PCM water in PySCF, 2 runs (20 to 22 atoms): 174 to 202 s each on 8 vCPUs (AMD EPYC, Intel Xeon).", "relaxation of the likeliest forms by B3LYP-D4 in C-PCM water, in PySCF, 2 runs (2 to 3 atoms): 16 to 17 s each on 4 vCPUs (AMD EPYC).", "vibrations by B3LYP-D4 in C-PCM water, in PySCF, 2 runs (2 to 3 atoms): 5 s each on 4 vCPUs (AMD EPYC).", "def2-TZVPD single points in PySCF, in four functionals in SMD water, and in ωB97M-V also in C-PCM and a vacuum, 10 runs (2 to 20 atoms): 9 to 858 s each on 4 vCPUs (AMD EPYC).", "vibrations by B3LYP-D4 in C-PCM water, in PySCF, 6 runs (16 to 20 atoms): 134 to 401 s each on 16 vCPUs (AMD EPYC).", "a search for forms with more bound waters by a learned potential (OrbMol-v2, with a cheap continuum), with single points by B3LYP-D4 in C-PCM water in PySCF, 2 runs (19 to 20 atoms): 40 to 55 s each on 8 vCPUs (AMD EPYC).", "a search of outer waters by a learned potential (OrbMol-v2, with a cheap continuum), 11 runs (38 to 56 atoms): 374 to 1,646 s each on 32 vCPUs (AMD EPYC, Intel Xeon).", "relaxation with outer waters by B3LYP-D4 in C-PCM water, in PySCF, 19 runs (38 to 56 atoms): 313 to 2,167 s each on 16 vCPUs (AMD EPYC, Intel Xeon).", "a search of outer waters by a learned potential (OrbMol-v2, with a cheap continuum), with a closed-shell stand-in for the centre, 8 runs (52 to 56 atoms): 905 to 2,131 s each on 32 vCPUs (AMD EPYC, Intel Xeon).", "def2-TZVPD single points in PySCF, in three functionals in SMD water, 8 runs (52 to 56 atoms): 1,061 to 1,744 s each on 16 vCPUs (AMD EPYC, Intel Xeon).", "vibrations with outer waters by B3LYP-D4 in C-PCM water, in PySCF, 9 runs (38 to 53 atoms): 856 to 2,009 s each on 32 vCPUs (AMD EPYC, Intel Xeon).", "def2-TZVPD single points in PySCF, in three functionals in SMD water, 3 runs (38 atoms): 551 to 857 s each on 8 vCPUs (AMD EPYC, Intel Xeon)."]}